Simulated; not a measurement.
{"formula": "CaSn4Te5", "space_group": "I4/mmm", "property": "surface energy and band edges", "of": {"face": "(1 1 0)", "termination": "CaSn4Te5, with CaSn4Te5 at 3.17 Å beneath it as cut"}, "method": {"name": "r²SCAN+rVV10 on a slab, with HSE06 for the band edges that are marked so", "program": "dft", "known_error": "In our tests on ten faces, ionisation energies were on average 0.4 eV off in HSE06 and 0.8 in r²SCAN, and up to 1.1 and 1.7 too low (MgO), and seven faces' affinities 0.3 and 0.4 eV off on average, and up to 0.9 and 1.2; the surface energy is untested."}, "notes": ["The cut breaks 7.9 Sn–Te (3.17 Å) and 2.0 Ca–Te (3.17 Å) bonds per nm², for the two new faces together.", "The slab is bare and stoichiometric. A learned potential (PET-OMat) chose its cut and starting positions, from which r²SCAN+rVV10 relaxed it, with its middle held. A reconstruction may have been missed.", "The remaining notes are on the crystal's structure and ground state.", "The ground state's two gaps alone don't show whether spin–orbit coupling has inverted the bands.", "With spin–orbit coupling a gap in r²SCAN+rVV10 is usually too narrow, unless the bands are inverted, so it needn't be nearer the real one than the gap without."], "caution": "Some of these results are doubtful; see the notes after them.", "values": {"surface_energy_J_per_m2": 0.36, "ionisation_energy_eV": 3.94, "electron_affinity_eV": 3.56, "ionisation_energy_hse06_eV": 4.01, "electron_affinity_hse06_eV": 3.48, "gap_at_face_eV": 0.37, "tensile_surface_stress_averaged_over_directions_N_per_m": 0.0, "outer_atoms_move_out_from_slab_middle_A": {"Ca": -0.11, "Sn": -0.14, "Te": 0.0}}, "structure": {"cell": {"a": 4.479, "c": 31.822}, "sites": [["Ca", "2a", 0, 0, 0], ["Sn", "4e", 0, 0, 0.2007], ["Sn", "4e", 0, 0, 0.3997], ["Te", "2b", 0, 0, 0.5], ["Te", "4e", 0, 0, 0.1003], ["Te", "4e", 0, 0, 0.3]], "relaxed_in": "r²SCAN+rVV10", "starting_structure": "a calculated one, made by putting other elements into a structure from the Materials Project or the Crystallography Open Database and relaxing it with the learned potential PET-OMat", "slab": {"atoms": 60, "thickness_A": 19.0, "surface_cell": {"a": 6.33, "b": 16.22, "gamma": 101.3}}}, "ground_state": {"method": "r²SCAN+rVV10", "program": "dft", "energy_above_hull_meV_per_atom": 10, "magnetic_order": "none"}, "notes_on_the_results": {"notes": ["The values leave out spin–orbit coupling, which takes the crystal's gap from 0.37 to 0.17 eV, and can move both band edges. If it inverts the bands, the real face may have states that cross the gap.", "The remaining notes are on the crystal's structure and ground state.", "In r²SCAN+rVV10, a gap as narrow as this crystal's is often half the real one, or less."]}, "run_times": {"this_property": ["The learned potential PET-OMat, first guess at the structure, which DFT may not use (10 atoms): 10 s on 4 vCPUs (AMD EPYC).", "The learned potential PET-OMat, screening and relaxations of candidate slabs, 3 runs (at most 128 atoms): from 44 s (1 face) to 4.9 min (14 faces) on 16 vCPUs (AMD EPYC), summing to 7.2 min.", "r²SCAN+rVV10 relaxation in a fixed cell, 2 runs (cell with vacuum, 4 steps): 32 s (10 atoms, 25 k-points) and 1.7 min (40 atoms, 8 k-points) on 4 vCPUs.", "r²SCAN+rVV10 relaxation in a fixed cell, 5 runs (cell with vacuum): from 8 s (20 atoms, 25 k-points, 3 steps) to 2.8 min (120 atoms, 4 k-points, 6 steps) on 16 vCPUs, summing to 7.6 min.", "r²SCAN+rVV10 single point, 7 runs: from 11 s (10 atoms, 49 k-points, cell with vacuum) to 80 s (40 atoms, 10 k-points, cell with vacuum) on 4 vCPUs, summing to 4.8 min.", "r²SCAN+rVV10 single point, 4 runs (cell with vacuum): from 11 s (40 atoms, 3 k-points) to 2.0 min (120 atoms, 5 k-points) on 16 vCPUs, summing to 3.2 min.", "r²SCAN+rVV10 single point, 3 runs (cell with vacuum): from 4 s (40 atoms, 10 k-points) to 5 s (80 atoms, 5 k-points) on one H100 GPU, summing to 13 s.", "r²SCAN+rVV10 single point with band energies, 3 runs (cell with vacuum): from 12 s (20 atoms, 49 k-points, bands at 23 k-points) to 3.9 min (120 atoms, 5 k-points, bands at 10 k-points) on 16 vCPUs (AMD EPYC), summing to 5.5 min.", "r²SCAN+rVV10 single point with band energies, 2 runs (10 atoms, bands at 1 k-point): 7 s (81 k-points) and 12 s (49 k-points) on 4 vCPUs.", "HSE06 single point with band energies (10 atoms, 49 k-points, bands at 5 k-points): 14 s on 16 vCPUs (AMD EPYC).", "HSE06 single point, 3 runs (cell with vacuum): from 10 s (10 atoms, 16 k-points) to 6.0 min (80 atoms, 3 k-points) on 16 vCPUs (AMD EPYC), summing to 7.5 min.", "Together these used 8.8 vCPU-hours and 13 s of an H100.", "These runs were for 4 cuts of its faces together."]}}